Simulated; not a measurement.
{"formula": "Dy2CoGa8", "space_group": "P4/mmm", "property": "Bader charges", "method": {"name": "r²SCAN, with Bader's analysis of the density", "program": "our DFT code", "known_error": "In our tests on ten compounds of lanthanides with 4f in the core, our DFT code's charge on the lanthanide was 0.03 to 0.08 e higher than VASP's, and no other element's differed by more."}, "notes": ["Sites are numbered by element in the order of the structure's list, and are given only where an element's atoms differ by 0.05 e or more.", "A Bader charge is not an oxidation state: in a salt it's usually smaller, and in an alloy it also counts how the atoms share the space.", "Our own script averages the atoms' charges, and gives any maximum of the density on a bond between two like atoms of a non-metal or metalloid to those atoms.", "Electrons between the atoms, as in an electride, count as an atom's unless the density has a maximum there.", "The remaining notes are on the crystal's structure and ground state.", "Dy is calculated as trivalent, with its 4f electrons held in the core, so their moment and levels are left out. Its PAW file is pslibrary's, regenerated with an added f projector that was set by agreement with VASP.", "r²SCAN puts the magnetic metals Cr, Fe and Co too low in energy beside many of their compounds, so one that has been made can seem unstable, most of all where that element is among its competing phases."], "structure": {"cell": {"a": 4.195, "c": 10.99}, "sites": [["Dy", "2g", 0, 0, 0.3057], ["Co", "1a", 0, 0, 0], ["Ga", "2e", 0, 0.5, 0.5], ["Ga", "2h", 0.5, 0.5, 0.3025], ["Ga", "4i", 0, 0.5, 0.1156]], "relaxed_in": "r²SCAN", "starting_structure": "a calculated one from the Materials Project"}, "values": {"mean_charges_e": {"Dy": 1.35, "Co": -0.56, "Ga": -0.27}, "charges_of_unlike_sites_e": {"Ga1": -0.43, "Ga2": -0.49, "Ga3": -0.07}, "mean_basin_volumes_Å3": {"Dy": 16.0, "Co": 14.0, "Ga": 18.4}}, "ground_state": {"method": "r²SCAN", "program": "our DFT code", "energy_above_hull_meV_per_atom": 14, "magnetic_order_without_4f_moments": "none"}, "run_times": {"this_property": ["Our DFT code, r²SCAN single point with Bader charges (11 atoms, 432 k-points): 62 s on 4 vCPUs (AMD EPYC)."]}}